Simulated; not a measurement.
{"formula": "LaPtCuGa5", "space_group": "Imm2", "property": "orbital make-up of the electronic states", "method": {"name": "r²SCAN, with Löwdin's projections of the states", "program": "our DFT code", "known_error": "In our tests on 61 crystals, our DFT code and VASP agreed within 0.05 eV on a centre and 1 point on a share nine times in ten, but another choice of orbitals often changes a share by 10 to 60% of itself, and typically moves a centre by 0.1 eV, or by 0.3 for an early metal's d and 0.7 for a metal's p."}, "notes": ["Our DFT code projects the states on free atoms' orbitals, made orthogonal by Löwdin's method, and our own script averages over energy, so counts and shares are approximate.", "A shell's centre is the mean energy of the middle 80% of its filled states, over all its element's atoms, and its marks are the means around their 10% and 90% points. Its count includes its share of the bonds, so a formally empty shell has one too.", "Energies are from the Fermi level, and states are counted down to −12 eV, or −17 for La 5d, Ga 4s and Ga 4p. A shell may have gaps between its marks, so its centre is a mean and needn't be a level. Weight in a distant band can pull a mark far out, and the centre too.", "Densities of states are of both spins, and are converged to about 5%, except beside narrow peaks and in dips. Those at the Fermi level are averaged over about 0.1 eV, so beside a steep edge they take in its tail.", "The rest of the states lies in shells that aren't named, such as most elements' outer s, or in no orbital, as between the atoms. Most metals' empty p shells aren't projected on, so their neighbours' counts and shares take in part of that weight.", "The d shell of La is wide enough to take in part of the neighbours' states, so its weight in the filled states and at the Fermi level can be too high.", "The f shell of La is empty in the free atom, so its count is mixed in from other states, and its weight in the filled states and at the Fermi level depends much on the projection.", "These states are calculated without spin–orbit coupling, which would split Pt 5d."], "values": {"filled_shells": {"La 5d": {"electrons_per_atom": 2.1, "centre_eV": -2.75, "lower_mark_eV": -7.2, "upper_mark_eV": -0.4}, "La 4f": {"electrons_per_atom": 0.2, "centre_eV": -1.55, "lower_mark_eV": -4.9, "upper_mark_eV": -0.1}, "Pt 5d": {"electrons_per_atom": 8.9, "centre_eV": -4.24, "lower_mark_eV": -6.1, "upper_mark_eV": -2.3}, "Cu 3d": {"electrons_per_atom": 9.7, "centre_eV": -3.9, "lower_mark_eV": -4.7, "upper_mark_eV": -2.9}, "Ga 4s": {"electrons_per_atom": 1.1, "centre_eV": -6.74, "lower_mark_eV": -10.3, "upper_mark_eV": -2.0}, "Ga 4p": {"electrons_per_atom": 2.1, "centre_eV": -3.92, "lower_mark_eV": -8.7, "upper_mark_eV": -0.8}}, "states_at_the_fermi_level_per_eV_per_atom": 0.36, "mean_states_per_eV_per_atom_in_ranges_from_the_fermi_level": {"−1.5 to 0 eV": 0.34, "−0.3 to 0 eV": 0.37, "0 to 0.3 eV": 0.31, "0 to 1.5 eV": 0.32}, "shares_at_the_fermi_level_percent": {"Ga 4p": 44, "La 5d": 19, "Ga 4s": 13, "Pt 5d": 7, "Cu 3d": 5, "La 4f": 5, "the rest": 6}, "states_at_the_fermi_level_per_eV_per_atom_of_its_element": {"La 5d": 0.56, "La 4f": 0.14, "Pt 5d": 0.21, "Cu 3d": 0.15, "Ga 4s": 0.078, "Ga 4p": 0.26}}, "structure": {"cell": {"a": 4.123, "b": 7.082, "c": 9.894}, "sites": [["La", "2a", 0, 0, 0], ["Pt", "2b", 0, 0.5, 0.2323], ["Cu", "2b", 0, 0.5, 0.7501], ["Ga", "2b", 0, 0.5, 0.986], ["Ga", "4d", 0, 0.1887, 0.3508], ["Ga", "4d", 0, 0.1934, 0.6433]], "relaxed_in": "r²SCAN", "starting_structure": "a calculated one from the Open Quantum Materials Database"}, "ground_state": {"method": "r²SCAN", "program": "our DFT code", "energy_above_hull_meV_per_atom": 65, "magnetic_order": "none"}, "notes_on_the_results": {"notes": ["Within 1.5 eV of the Fermi level the density of states, per eV and atom and averaged over about 0.1 eV, is highest (0.65) at the upper end of that range. Within 1.5 eV of the Fermi level it is lowest (0.21) at +0.95 eV."]}, "run_times": {"this_property": ["Our DFT code, r²SCAN single point with density of states (8 atoms, 10×10×10 k-mesh, 18×18×18 k-mesh for the density of states): 84 s on 16 vCPUs (AMD EPYC)."]}}